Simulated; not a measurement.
{"material": "amorphous SiO₂/largely crystalline HfO₂ with an oxide layer of 75% Ge and 25% Nb", "family": "dipole layers between amorphous silica and largely crystalline hafnia", "design": {"dopant": "Nb", "codopant": "Ge", "share": 75}, "added_cations_1e14_per_cm2": {"Ge": 5.44, "Nb": 1.81}, "method": "Learned potentials made this structure. NEP89 quenched the two films, and PET-MAD relaxed them, and then, with every mass set to 25 u, melted the middle of the stack at 5000 K, held it at 3200 K for 4.5 ps, cooled it to 1400 K in 9 ps and then to 100 K, and relaxed it. r²SCAN at 500 eV (PAW, Γ point, dipole correction) then relaxed it for up to 12 steps, towards 0.12 eV/Å. Atoms tagged 0 stayed where the potentials put them, and those tagged 2 moved as one body. The undoped stacks' and crystalline oxides' values were calculated beforehand in the DFT code, with the same PAW files. A threshold shift is the vacuum step of a blank, which is the same stack with a layer of HfO₂, less this stack's.", "check_against_measurements": "This method missed its check: for six elements, differences between mean shifts were 0.32 V off, where 0.25 was allowed and predicting no change gives 0.44. That supports a large change's direction, and not its size. The other quantities are unchecked. No measured shift was compared for Ge. No measured shift was compared for Nb.", "limits": "There is no silicon channel, gate metal or fixed charge, and the layer was put at the interface by hand. The potentials have no explicit long-range electrostatics. PET-MAD's energies favour large dipoles more than r²SCAN's do, so it probably exaggerates differences between layers. The slab's free faces can set its gap. The melt's height is fixed by an assumed volume for each oxide, which the added thickness mostly repeats.", "note": "This is one small glass. Its step scatters from glass to glass by 0.6 to 1.2 V, depending on the layer, so only the mean of many is a prediction. A state's shares are as the DFT code divides it among the atoms, and another division would give other shares.", "zero_of_the_shifts": "The blank only adds HfO₂ to HfO₂, which should shift nothing, yet its vacuum step lies 0.26 ± 0.05 V from that of the stack with no layer, for an unknown cause. So the zero of these shifts is unsure by about that much, and those from the blank were mostly more negative than the measured ones. This layer's mean shift is negative from the blank and positive from the stack with no layer, so the calculation doesn't show which way it moves a threshold.", "threshold_shift_of_all_cells_V": {"mean": -0.084, "standard_error": 0.078, "cells": 128, "mean_from_the_stack_with_no_layer": 0.18}, "r2SCAN": {"vacuum_step_hafnia_less_silica_eV": -1.897, "slab_gap_eV": 3.097, "highest_filled_state_shares": {"O": 0.96, "Si": 0.0, "Hf": 0.02, "Ge": 0.03, "Nb": 0.0}, "lowest_empty_state_shares": {"O": 0.36, "Si": 0.0, "Hf": 0.08, "Ge": 0.07, "Nb": 0.5}, "threshold_shift_V": -0.009, "largest_force_left_eV_per_angstrom": 0.102, "dopants": {"Ge": {"effective_coordination_number": 4.04, "oxygen_bond_angstrom": 1.761, "share_of_its_oxygens_on_Si": 0.29, "share_of_its_oxygens_on_Hf": 0.57}, "Nb": {"effective_coordination_number": 4.28, "oxygen_bond_angstrom": 1.893, "share_of_its_oxygens_on_Si": 0.3, "share_of_its_oxygens_on_Hf": 0.5}}, "Si_O_Si_bridges": 44, "oxygens_on_one_Si": 9, "O_O_bonds": 0}, "structure_from_the_learned_potentials": {"cell_angstrom": [10.5, 10.5, 30.0], "elements": "O O O O O Si O Si O O O O Si O Si O Si O Si O O O O Si O Si Si Si O Si O O O Si O Si Si O Si Si O O Si O O Si O Si O O O O O O O Si Si O O O O Si O O O O O O Si O O Si O Hf O O O O Hf Hf O O Hf O O Hf O O Hf O Hf O O O O O Hf O Hf O O O O O O O Hf O O O Hf Hf Hf O O Hf O Hf Hf O O O Hf Hf Hf O O O O O O Hf Hf Hf O O Hf O O O O O O Hf O Ge O O O O O O Ge O Ge O O O Ge O O Ge O Nb O Ge O Nb O", "tags": "0001011101010110011000000001011011100000001011011100110001011111101111011222212112112211212122221211222212212112211212122211112221121112111112121111111111111111111111111", "positions_angstrom": [[1.98, 3.914, 8.253], [7.871, 2.614, 8.371], [5.545, 5.747, 6.875], [5.099, 7.828, 10.582], [4.013, 0.08, 6.295], [2.184, 1.459, 12.28], [3.663, 5.878, 10.22], [1.192, 4.153, 11.844], [9.98, 6.447, 5.493], [10.029, 1.343, 12.375], [4.756, 4.007, 8.643], [6.011, 1.328, 11.3], [0.583, 4.335, 8.983], [6.86, 9.616, 10.289], [3.538, 7.39, 10.909], [0.914, 9.46, 9.232], [7.845, 2.907, 6.756], [1.73, 2.731, 11.376], [2.284, 10.108, 9.772], [8.814, 4.104, 6.235], [8.344, 1.584, 5.92], [6.611, 7.559, 8.552], [1.002, 4.284, 5.839], [5.262, 9.753, 6.911], [1.362, 9.98, 6.719], [8.335, 0.04, 6.443], [10.143, 5.045, 6.334], [9.318, 0.112, 11.57], [5.351, 8.254, 6.287], [6.962, 3.786, 13.909], [1.622, 1.483, 13.819], [2.798, 0.661, 8.546], [10.317, 3.965, 12.665], [6.531, 10.352, 11.698], [3.876, 0.561, 15.019], [9.176, 7.733, 6.132], [5.084, 4.227, 7.073], [10.095, 8.07, 7.428], [2.203, 3.553, 6.665], [0.196, 9.522, 7.784], [6.27, 3.27, 6.505], [4.989, 9.603, 8.498], [5.029, 2.366, 12.055], [9.394, 0.018, 7.698], [9.065, 0.752, 10.085], [4.862, 4.767, 10.083], [2.123, 1.965, 6.36], [7.396, 5.929, 11.556], [7.958, 10.438, 12.426], [6.346, 5.364, 10.434], [6.756, 10.362, 6.782], [8.835, 9.25, 5.514], [7.047, 7.378, 12.202], [5.496, 9.596, 12.696], [10.26, 2.956, 9.155], [2.582, 0.539, 6.947], [6.294, 7.138, 7.005], [3.018, 8.719, 10.093], [7.734, 7.048, 6.324], [5.685, 2.924, 13.405], [8.452, 3.018, 11.065], [9.235, 2.774, 12.51], [8.26, 2.794, 13.793], [2.299, 4.767, 12.825], [1.947, 0.251, 11.217], [10.331, 5.324, 7.936], [4.58, 3.586, 11.13], [0.834, 5.018, 10.464], [8.858, 2.305, 9.643], [5.464, 2.152, 16.922], [3.7, 4.014, 6.257], [5.871, 8.653, 9.482], [10.328, 5.399, 19.066], [1.844, 7.29, 22.979], [5.342, 0.607, 24.507], [0.094, 0.92, 22.68], [5.341, 3.414, 24.445], [0.367, 7.829, 18.76], [8.845, 2.04, 22.974], [4.778, 4.243, 16.351], [3.766, 1.508, 12.475], [1.842, 0.607, 24.502], [1.611, 1.2, 18.729], [4.38, 4.341, 18.442], [5.345, 8.667, 24.453], [5.345, 7.291, 22.983], [3.21, 3.246, 15.632], [8.832, 10.042, 20.683], [3.595, 9.956, 24.078], [1.754, 7.591, 20.865], [0.096, 9.958, 24.076], [1.949, 7.154, 11.749], [3.593, 0.922, 22.687], [8.844, 5.855, 24.504], [5.339, 5.854, 24.507], [7.098, 8.699, 22.502], [8.829, 1.1, 19.31], [0.094, 6.174, 22.685], [5.527, 1.213, 18.898], [5.408, 7.566, 20.851], [1.842, 5.854, 24.5], [3.593, 6.174, 22.684], [1.84, 3.414, 24.439], [7.093, 6.175, 22.691], [3.538, 1.888, 19.012], [3.587, 3.444, 22.49], [0.091, 4.703, 24.069], [4.808, 10.217, 17.663], [0.093, 8.694, 22.499], [1.998, 4.842, 20.096], [0.17, 3.703, 20.407], [3.59, 4.704, 24.071], [5.342, 2.04, 22.978], [8.911, 2.304, 20.903], [8.859, 4.763, 20.974], [7.095, 9.957, 24.083], [5.403, 2.302, 20.787], [1.842, 2.039, 22.971], [6.978, 9.015, 20.246], [1.847, 8.665, 24.448], [8.842, 3.416, 24.443], [0.089, 3.445, 22.486], [3.673, 3.51, 20.253], [5.637, 8.311, 16.646], [0.162, 9.084, 20.306], [7.229, 10.483, 18.817], [7.092, 3.448, 22.492], [7.094, 0.925, 22.693], [8.845, 8.666, 24.456], [6.521, 4.269, 15.364], [3.66, 8.355, 16.447], [7.092, 4.705, 24.076], [7.036, 3.748, 20.463], [3.639, 8.816, 20.438], [10.436, 10.464, 18.788], [8.848, 0.608, 24.504], [5.346, 6.193, 19.077], [1.769, 2.376, 20.789], [7.323, 5.417, 19.084], [1.808, 7.325, 14.566], [5.198, 10.1, 20.337], [3.602, 8.698, 22.497], [7.24, 2.492, 18.931], [8.845, 7.293, 22.984], [2.066, 10.048, 20.029], [5.74, 7.934, 13.191], [10.082, 6.916, 13.219], [2.014, 6.105, 17.251], [8.865, 6.25, 10.887], [10.015, 9.15, 11.51], [3.703, 5.725, 14.956], [7.328, 4.947, 12.839], [2.703, 6.337, 13.421], [8.786, 7.554, 20.598], [2.55, 1.673, 15.317], [6.43, 9.965, 15.693], [3.508, 7.275, 19.092], [1.717, 1.172, 16.779], [2.851, 6.945, 15.948], [5.302, 4.832, 20.672], [5.949, 7.514, 14.816], [8.829, 6.025, 19.745], [6.488, 7.944, 18.56], [10.375, 7.276, 11.606], [5.249, 6.209, 17.055], [5.203, 0.599, 16.115], [10.487, 2.497, 18.826], [1.642, 6.499, 19.044], [4.131, 7.152, 12.614]]}, "structure_after_r2SCAN": {"cell_angstrom": [10.5, 10.5, 30.0], "elements": "O O O O O Si O Si O O O O Si O Si O Si O Si O O O O Si O Si Si Si O Si O O O Si O Si Si O Si Si O O Si O O Si O Si O O O O O O O Si Si O O O O Si O O O O O O Si O O Si O Hf O O O O Hf Hf O O Hf O O Hf O O Hf O Hf O O O O O Hf O Hf O O O O O O O Hf O O O Hf Hf Hf O O Hf O Hf Hf O O O Hf Hf Hf O O O O O O Hf Hf Hf O O Hf O O O O O O Hf O Ge O O O O O O Ge O Ge O O O Ge O O Ge O Nb O Ge O Nb O", "tags": "0001011101010110011000000001011011100000001011011100110001011111101111011222212112112211212122221211222212212112211212122211112221121112111112121111111111111111111111111", "positions_angstrom": [[1.98, 3.914, 8.253], [7.871, 2.614, 8.371], [5.545, 5.747, 6.875], [5.127, 7.891, 10.579], [4.013, 0.08, 6.295], [2.244, 1.55, 12.222], [3.684, 5.951, 10.16], [1.229, 4.238, 11.83], [9.98, 6.447, 5.493], [10.052, 1.405, 12.399], [4.756, 4.007, 8.643], [6.08, 1.434, 11.178], [0.583, 4.335, 8.983], [6.916, 9.66, 10.23], [3.558, 7.45, 10.878], [0.914, 9.46, 9.232], [7.845, 2.907, 6.756], [1.8, 2.837, 11.339], [2.266, 10.151, 9.776], [8.814, 4.104, 6.235], [8.344, 1.584, 5.92], [6.611, 7.559, 8.552], [1.002, 4.284, 5.839], [5.262, 9.753, 6.911], [1.362, 9.98, 6.719], [8.335, 0.04, 6.443], [10.143, 5.045, 6.334], [9.346, 0.172, 11.594], [5.351, 8.254, 6.287], [6.991, 3.874, 13.829], [1.724, 1.638, 13.771], [2.798, 0.661, 8.546], [10.362, 4.023, 12.648], [6.567, 10.452, 11.605], [4.03, 0.816, 14.925], [9.176, 7.733, 6.132], [5.084, 4.227, 7.073], [10.095, 8.07, 7.428], [2.203, 3.553, 6.665], [0.196, 9.522, 7.784], [6.27, 3.27, 6.505], [4.989, 9.603, 8.498], [5.099, 2.432, 11.994], [9.394, 0.018, 7.698], [9.09, 0.786, 10.102], [4.879, 4.834, 10.045], [2.123, 1.965, 6.36], [7.399, 6.011, 11.464], [7.956, 10.521, 12.404], [6.366, 5.457, 10.326], [6.756, 10.362, 6.782], [8.835, 9.25, 5.514], [7.071, 7.437, 12.169], [5.487, 9.715, 12.563], [10.26, 2.956, 9.155], [2.582, 0.539, 6.947], [6.294, 7.138, 7.005], [3.042, 8.796, 10.111], [7.734, 7.048, 6.324], [5.77, 2.901, 13.377], [8.478, 3.065, 11.065], [9.272, 2.843, 12.504], [8.319, 2.924, 13.802], [2.301, 4.884, 12.835], [1.904, 0.338, 11.195], [10.331, 5.324, 7.936], [4.646, 3.725, 11.178], [0.834, 5.07, 10.442], [8.856, 2.329, 9.646], [5.599, 2.42, 16.836], [3.7, 4.014, 6.257], [5.907, 8.683, 9.462], [10.476, 5.648, 19.002], [1.998, 7.548, 22.893], [5.496, 0.864, 24.421], [0.248, 1.178, 22.594], [5.495, 3.672, 24.358], [0.508, 8.072, 18.693], [8.999, 2.297, 22.888], [4.831, 4.511, 16.265], [3.832, 1.543, 12.332], [1.996, 0.865, 24.416], [1.764, 1.441, 18.653], [4.502, 4.595, 18.37], [5.499, 8.925, 24.367], [5.499, 7.549, 22.897], [3.284, 3.46, 15.581], [8.976, 10.295, 20.589], [3.749, 10.213, 23.992], [1.905, 7.841, 20.786], [0.25, 10.215, 23.99], [1.961, 7.216, 11.705], [3.747, 1.179, 22.6], [8.998, 6.112, 24.418], [5.493, 6.111, 24.42], [7.252, 8.957, 22.415], [8.982, 1.35, 19.217], [0.248, 6.431, 22.598], [5.675, 1.479, 18.793], [5.564, 7.829, 20.766], [1.996, 6.111, 24.414], [3.747, 6.432, 22.598], [1.994, 3.672, 24.353], [7.247, 6.432, 22.605], [3.686, 2.136, 18.944], [3.741, 3.701, 22.403], [0.245, 4.961, 23.983], [4.962, 10.479, 17.548], [0.247, 8.952, 22.412], [2.138, 5.095, 20.029], [0.311, 3.947, 20.319], [3.744, 4.962, 23.984], [5.496, 2.297, 22.891], [9.072, 2.553, 20.811], [9.0, 5.021, 20.906], [7.249, 10.215, 23.996], [5.558, 2.562, 20.7], [1.996, 2.296, 22.885], [7.115, 9.273, 20.143], [2.001, 8.923, 24.362], [8.996, 3.673, 24.357], [0.243, 3.703, 22.4], [3.817, 3.763, 20.171], [5.727, 8.587, 16.539], [0.312, 9.34, 20.219], [7.372, 10.745, 18.737], [7.246, 3.706, 22.405], [7.248, 1.182, 22.607], [8.999, 8.924, 24.37], [6.525, 4.481, 15.229], [3.738, 8.63, 16.374], [7.246, 4.962, 23.989], [7.175, 4.01, 20.379], [3.794, 9.079, 20.359], [10.595, 10.712, 18.724], [9.002, 0.866, 24.418], [5.482, 6.454, 18.981], [1.918, 2.633, 20.712], [7.469, 5.683, 19.002], [1.856, 7.551, 14.504], [5.337, 10.359, 20.231], [3.756, 8.955, 22.411], [7.388, 2.757, 18.85], [8.999, 7.551, 22.898], [2.22, 10.301, 19.963], [5.736, 8.061, 13.075], [10.137, 6.904, 13.146], [2.144, 6.367, 17.192], [8.867, 6.342, 10.81], [10.037, 9.211, 11.556], [3.737, 5.941, 14.91], [7.316, 4.984, 12.705], [2.683, 6.482, 13.375], [8.929, 7.796, 20.517], [2.671, 1.874, 15.247], [6.58, 10.226, 15.581], [3.657, 7.539, 19.025], [1.87, 1.355, 16.712], [2.935, 7.222, 15.867], [5.444, 5.094, 20.587], [5.946, 7.768, 14.727], [8.976, 6.272, 19.664], [6.614, 8.211, 18.456], [10.383, 7.334, 11.541], [5.347, 6.476, 16.974], [5.37, 0.874, 16.003], [10.656, 2.749, 18.739], [1.792, 6.749, 18.984], [4.132, 7.251, 12.567]]}, "run_times": ["melt and quench of 2 cells with the learned potential PET-MAD, 64 runs (169 atoms): 3,325 to 6,371 s each on 4 vCPUs (AMD EPYC, Intel Xeon).", "r²SCAN relaxation, 128 runs (169 atoms): 109 to 1,990 s each on 16 vCPUs (AMD EPYC, Intel Xeon).", "HSE06 single point, 4 runs (169 atoms): 419 to 728 s each on 16 vCPUs (AMD EPYC, Intel Xeon)."]}